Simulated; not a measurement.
{"formula": "Zr2IrGe", "space_group": "P2_1/m", "property": "plasma frequency and Fermi velocity", "method": {"name": "r²SCAN", "program": "The DFT code and BoltzTraP2 26.3.1", "known_error": "In our tests on 28 metals, its plasma frequencies missed the measured ones by 13% in the median and were mostly too high, most of all in the magnets Fe and FeSn, at 1.7 and 2.6 times the measured."}, "notes": ["BoltzTraP2 interpolated the bands from 990 irreducible k-points. The sums over the Fermi surface are at 300 K, without spin–orbit coupling. The plasma frequency is Drude's, unscreened. All electrons are taken to have one mean free path λ, which isn't calculated. Correlations that make electrons heavier are left out."], "structure": {"cell": {"a": 5.447, "b": 3.982, "c": 7.605, "beta": 111.3}, "sites": [["Zr", "2e", 0.2047, 0.25, 0.4389], ["Zr", "2e", 0.2254, 0.25, 0.9136], ["Ir", "2e", 0.6627, 0.25, 0.2897], ["Ge", "2e", 0.6776, 0.25, 0.7934]], "relaxed_in": "r²SCAN", "starting_structure": "a calculated one from the Alexandria database"}, "values": {"plasma_frequency_eV": 3.85, "rms_fermi_velocity_1e5_m_per_s": 3.59, "resistivity_times_mean_free_path_1e-16_ohm_m2": 13.6, "lowest_plasma_frequency_eV": 3.14, "highest_plasma_frequency_eV": 4.34, "resistivity_times_mean_free_path_along_best_axis_1e-16_ohm_m2": 12.2, "resistivity_times_mean_free_path_along_worst_axis_1e-16_ohm_m2": 17.0}, "ground_state": {"method": "r²SCAN", "program": "dft", "energy_above_hull_meV_per_atom": 23, "magnetic_order": "none"}, "notes_on_the_results": {"notes": ["The plasma frequency is 4.34 eV at 4° from c, 3.97 along b and 3.14 at 4° from the normal to the bc plane, with a root mean square of 3.85. On their own k-mesh, these sums have 0.85 states per eV and atom at the Fermi level.", "The resistivity times λ is 12.2 × 10⁻¹⁶ Ω m² at 13° from c, 12.6 along b and 17.0 at 13° from the normal to the bc plane, with a harmonic mean of 13.6."]}, "run_times": {"this_property": ["r²SCAN single point with band energies, 5 runs (8 atoms, 300 k-points): from 9 s (bands at 144 k-points) to 20 s (bands at 990 k-points) on 16 vCPUs (AMD EPYC), summing to 66 s.", "BoltzTraP2, band interpolation and Boltzmann transport, 3 runs (8 atoms): from 3 s (5 bands, 144 irreducible k-points) to 7 s (6 bands, 990 irreducible k-points) on 4 vCPUs (AMD EPYC), summing to 14 s.", "Together these used 19 vCPU-minutes."]}}